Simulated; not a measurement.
{"formula": "AgTaO3", "space_group": "R3c", "property": "the gap and the moments in a hybrid functional", "method": {"name": "a hybrid functional, starting from the crystal as relaxed in r²SCAN", "program": "dft", "settings": {"hybrid": "r2SCAN0"}, "run_in": "r²SCAN0", "as_run": ["The DFT code calculated the crystal as relaxed in r²SCAN, with no atom moved, in r²SCAN0, which has 25% exact exchange at every range, with the rest of exchange and correlation from r²SCAN."], "in_general": "Bands and any moments are made self-consistent in the hybrid from the ground state's magnetic order, with atoms held and without spin–orbit coupling. The less a crystal screens, the more exact exchange it needs. In our tests against 125 nonmagnetic solids' measured gaps, HSE06 was mostly nearer where PBE0 gave under 5 eV, which averaged 0.5 too wide. PBE0 was nearer above. Beyond 6.5 eV both fell short. The DFT code gives the levels and the moments, and our own scripts find the band edges among them."}, "notes": ["The DFT code calculated the crystal as relaxed in r²SCAN, with no atom moved, in r²SCAN0, which has 25% exact exchange at every range, with the rest of exchange and correlation from r²SCAN."], "structure": {"cell": {"a": 5.522, "c": 13.766}, "sites": [["Ag", "6a", 0, 0, 0], ["Ta", "6a", 0, 0, 0.2511], ["O", "18b", -0.0006, 0.4417, 0.4982]], "relaxed_in": "r²SCAN", "starting_structure": "a measured one from the Crystallography Open Database"}, "values": {"band_gap_by_r²SCAN0_in_eV": 4.49}, "notes_on_the_results": {"notes": ["Band gap (r²SCAN0): 4.49 eV, indirect, from a point near k = (0.53, 0, 0.11) to the zone-boundary point k = (0, 0.5, 1). The least direct gap is 4.59 eV, at the zone-boundary point k = (0, 0.5, 1). r²SCAN's own gap is 2.34 eV, and its least direct gap is 2.43 eV. Here k is in the reciprocal axes of the conventional cell."]}, "run_times": {"this_calculation": ["r²SCAN0 single point with band energies (10 atoms, 4×4×4 k-mesh, bands at 2 k-points): 13 s on 16 vCPUs (AMD EPYC)."]}}